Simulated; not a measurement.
{"formula": "CsTl2SbCl6", "space_group": "R3", "property": "band gap", "method": {"name": "HSE06, without phonons or spin–orbit coupling, but for the values that name the coupling", "program": "dft", "known_error": "In our tests on 150 semiconductors to which it gave 1 to 4 eV, HSE06 missed the measured gap by 0.3 eV on average, and was up to about 1 eV too narrow in ionic ones."}, "notes": ["The change that spin–orbit coupling makes to the gap is from HSE06 made self-consistent with it.", "In our tests on five halides of Tl or Pb, HSE06's gap with the coupling was 0.4 to 1.0 eV narrower than the measured one.", "Coordinates of k are in the reciprocal axes of the conventional cell."], "caution": "The crystal's structure or ground state is in some doubt; see the notes after the results.", "structure": {"cell": {"a": 8.157, "c": 17.595}, "sites": [["Cs", "3a", 0, 0, 0], ["Tl", "3a", 0, 0, 0.2373], ["Tl", "3a", 0, 0, 0.765], ["Sb", "3a", 0, 0, 0.5315], ["Cl", "9b", 0.0491, 0.3384, 0.1287], ["Cl", "9b", 0.0956, 0.6769, 0.2904]], "relaxed_in": "r²SCAN+rVV10", "starting_structure": "a calculated one from the Alexandria database"}, "values": {"band_gap_eV": 3.85, "gap_type": "indirect", "valence_top_at": "Γ", "conduction_bottom_at": "zone-boundary point k = (0, 0, 1.5)", "least_direct_gap_eV": 3.9, "least_direct_gap_at": "zone-boundary point k = (0, 0, 1.5)", "band_gap_with_spin_orbit_eV": 3.7, "least_direct_gap_with_spin_orbit_eV": 3.75}, "ground_state": {"method": "r²SCAN+rVV10", "program": "dft", "energy_above_hull_meV_per_atom": 81, "band_gap_eV": 3.26, "band_gap_with_spin_orbit_eV": 3.11, "magnetic_order": "none"}, "notes_on_the_results": {"notes": ["The remaining notes are on the crystal's structure and ground state.", "The crystal's relaxation moved far from the starting structure."]}, "run_times": {"this_property": ["HSE06 single point with band energies, 2 runs (10 atoms): 16 s (16 k-points, bands at 1 k-point) and 27 s (3×3×3 k-mesh, bands at 3 k-points) on 16 vCPUs (Intel Xeon).", "HSE06+SOC single point with band energies (10 atoms, 16 k-points, bands at 1 k-point): 2.0 min on 16 vCPUs (Intel Xeon).", "Together these used 44 vCPU-minutes."]}}